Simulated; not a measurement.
{"formula": "Na2TlGaBr4", "space_group": "P2/m", "property": "band gap", "method": {"name": "HSE06, without phonons or spin–orbit coupling, but for the values that name the coupling", "program": "dft", "known_error": "In our tests on ten halides of Tl or Pb, HSE06 without spin–orbit coupling missed the measured gap by 0.3 eV on average, either way."}, "notes": ["The change that spin–orbit coupling makes to the gap is from HSE06 made self-consistent with it.", "In our tests on five halides of Tl or Pb, HSE06's gap with the coupling was 0.4 to 1.0 eV narrower than the measured one.", "Coordinates of k are in the reciprocal axes of the conventional cell."], "structure": {"cell": {"a": 7.442, "b": 4.286, "c": 7.767, "beta": 108.56}, "sites": [["Na", "1a", 0, 0, 0], ["Na", "1e", 0.5, 0.5, 0], ["Tl", "1f", 0, 0.5, 0.5], ["Ga", "1g", 0.5, 0, 0.5], ["Br", "2m", 0.2682, 0, 0.7806], ["Br", "2n", 0.2506, 0.5, 0.2265]], "relaxed_in": "r²SCAN+rVV10", "starting_structure": "a calculated one from the Alexandria database"}, "values": {"band_gap_eV": 3.48, "gap_type": "indirect", "valence_top_at": "zone-boundary point k = (0, 0, 0.5)", "conduction_bottom_at": "zone-boundary point k = (0.5, 0.5, −0.5)", "least_direct_gap_eV": 3.62, "least_direct_gap_at": "zone-boundary point k = (0, 0, 0.5)", "band_gap_with_spin_orbit_eV": 3.3, "least_direct_gap_with_spin_orbit_eV": 3.51}, "ground_state": {"method": "r²SCAN+rVV10", "program": "dft", "energy_above_hull_meV_per_atom": 84, "band_gap_eV": 2.98, "band_gap_with_spin_orbit_eV": 2.8, "magnetic_order": "none"}, "run_times": {"this_property": ["HSE06 single point with band energies (8 atoms, 48 k-points, bands at 4 k-points): 24 s on 16 vCPUs (Intel Xeon).", "HSE06 single point (8 atoms, 16 k-points): 11 s on 16 vCPUs (Intel Xeon).", "HSE06+SOC single point (8 atoms, 16 k-points): 43 s on 16 vCPUs (Intel Xeon).", "Together these used 21 vCPU-minutes."]}}